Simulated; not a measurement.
{"formula": "TiTaN2", "space_group": "P4/mmm", "property": "core-level binding energy in X-ray photoemission", "of": {"line": "Ta 4f7/2"}, "method": {"name": "HSE06 without the valence electrons' spin–orbit coupling, with a core electron lifted to the Fermi level on one atom in a supercell of 64 atoms, and the valence electrons relaxed (ΔSCF)", "program": "dft", "known_error": "In our tests without moments, this calculation in HSE06 put 15 measured lines of elements past Ti too low by 0.4 to 2.8 eV, so only differences between one element's crystals should be set against measurements."}, "notes": ["By the DFT code's own estimate, its PAW data for the atom with the hole could move these energies by up to 0.25 eV.", "The energies are the calculation's own, with no measured line to set their scale. In the supercell, the DFT code's search for a lower state of the electrons was off. Satellites, vibrations and surfaces are left out."], "values": {"binding_energy_from_the_fermi_level_eV": 23.92, "counted_from": "the Fermi level"}, "structure": {"cell": {"a": 3.061, "c": 4.31}, "sites": [["Ti", "1a", 0, 0, 0], ["Ta", "1d", 0.5, 0.5, 0.5], ["N", "1b", 0, 0, 0.5], ["N", "1c", 0.5, 0.5, 0]], "relaxed_in": "r²SCAN", "starting_structure": "an ordered model of a disordered alloy, made by putting other elements into a structure from the Materials Project or the Crystallography Open Database and relaxing it with the learned potential PET-OMat"}, "ground_state": {"method": "r²SCAN", "program": "dft", "energy_above_hull_meV_per_atom": 154, "magnetic_order": "none"}, "notes_on_the_results": {"notes": ["The same calculation in plain r²SCAN gives 24.51 eV. Part of that difference is the core's own, and alike in all of the element's crystals.", "The energies include +0.08 eV, by which a finer search of the k-points moves their zero in the ground state's own functional."]}, "run_times": {"this_property": ["HSE06 single point (4 atoms, 576 k-points): 27 s on 16 vCPUs (AMD EPYC).", "HSE06 ΔSCF core-level binding energy from a ground state and a spin-polarised core-hole run (64 atoms, 36 k-points): 32 min on 32 vCPUs (AMD EPYC).", "r²SCAN single point (4 atoms, 576 k-points): 5 s on 4 vCPUs (AMD EPYC).", "r²SCAN ΔSCF core-level binding energy from a ground state and a spin-polarised core-hole run (64 atoms, 36 k-points): 63 s on 16 vCPUs (AMD EPYC).", "Together these used 18 vCPU-hours."]}}